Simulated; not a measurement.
{"formula": "BaAu2Bi4", "space_group": "P4_2/mnm", "property": "relaxed structure and formation energy", "method": {"name": "r²SCAN+rVV10", "program": "our DFT code"}, "notes": ["A learned potential took the relaxation's first steps, and DFT finished it. No distortion of lower symmetry was looked for, except any that an order of spins or orbitals brings, so the crystal may be unstable against one.", "The hull is built from a list of measured and predicted phases of these elements, in the same method. Most of those were relaxed by a learned potential and then loosely by DFT, which in a few left the potential's cell as it was.", "In our tests the cohesive energies of 22 transition metals missed by 0.4 eV per atom on average, and a compound carries its elements' errors in proportion.", "Without spin–orbit coupling, which lowers free atoms of Tl, Pb, Bi and Po, the cohesive energy is too high.", "The states at the Fermi level are averaged over about 0.1 eV.", "The formation energy is relative to bcc Ba, fcc Au and rhombohedral Bi."], "caution": "Some of these results are doubtful; see the notes after them.", "values": {"formation_energy_eV_per_atom": -0.339, "energy_above_hull_meV_per_atom": 68, "cohesive_energy_eV_per_atom": 3.2, "band_gap_eV": 0.0, "states_at_fermi_level_per_eV_per_atom": 0.47, "unenhanced_sommerfeld_coefficient_mJ_per_K2_per_mol_of_atoms": 1.1, "density_g_per_cm3": 11.03, "volume_Å3_per_atom": 29.42, "magnetic_order": "none", "formation_energy_with_spin_orbit_eV_per_atom": -0.321, "band_gap_with_spin_orbit_eV": 0.0, "states_at_fermi_level_with_spin_orbit_per_eV_per_atom": 0.45, "dimensions_of_bonding": 3, "is_polar": false, "nearest_neighbours_Å": {"Au–Bi": 2.94, "Ba–Au": 3.66}, "neighbours": {"Ba": "6 Au (4 at 3.66 and 2 at 3.84 Å) and 8 Bi at 3.83 Å [4 more Bi at 4.35 Å]", "Au": "6 Bi (2 at 2.94 and 4 at 3.02 Å) and 3 Ba (2 at 3.66 and 1 at 3.84 Å)", "Bi": "3 Au (1 at 2.94 and 2 at 3.02 Å), 1 Bi at 3.12 Å and 2 Ba at 3.83 Å [4 more Bi at 3.56 Å]"}, "lowest_mixture_of_other_formulas": [{"formula": "BaAu2Bi2", "space_group": "P2_1/m", "share_of_atoms": 0.714, "formation_energy_eV_per_atom": -0.57, "structure_is_by_analogy": true}, {"formula": "Bi", "share_of_atoms": 0.286}], "energy_above_that_mixture_meV_per_atom": 68}, "structure": {"cell": {"a": 9.472, "c": 4.59}, "sites": [["Ba", "2a", 0, 0, 0], ["Au", "4f", 0.2869, 0.2869, 0], ["Bi", "8i", 0.1866, 0.5808, 0]], "relaxed_in": "r²SCAN+rVV10", "before_relaxation": {"source": "a calculated one from the Alexandria database", "space_group": "P4_2/mnm", "cell": {"a": 9.598, "c": 4.66}, "sites": [["Ba", "2a", 0, 0, 0], ["Au", "4f", 0.2892, 0.2892, 0], ["Bi", "8i", 0.1832, 0.5827, 0]]}}, "notes_on_the_results": {"notes": ["The values with spin–orbit coupling rest on a further run, with no atom moved. All the others leave it out. In our tests on six compounds, our DFT code and VASP differed by 0.01 eV per atom on average in the coupling's effect on the formation energy. The coupling's change in the states at the Fermi level is only rough, above all near a band's edge, since its tetrahedra aren't corrected for the bands' curvature.", "Learned potentials relaxed some other structures of this formula and put them higher, and DFT didn't calculate them, so one may still be lower.", "No moments survive from a start with parallel spins."], "on_the_method": {"known_error": "On compounds with a large volume per atom in our tests, it missed measured formation enthalpies by 0.06 eV per atom and volumes by 1.7% on average. Its competing phases and elements may have used any of our builds. Put on one zero, their energies agreed within 0.13 meV per atom in nine of ten, but about one magnetic run in fifty ended in another state."}}, "run_times": {"relaxation_and_ground_state": ["The learned potential PET-MAD, first guess at the structure, which DFT may not use (14 atoms): 27 s on 4 vCPUs (AMD EPYC).", "Our DFT code, r²SCAN+rVV10 single point, 4 runs (14 atoms): from 16 s (80 k-points, light settings) to 35 s (24 k-points, spin-polarised) on 4 vCPUs, summing to 1.9 min.", "Our DFT code, r²SCAN+rVV10 relaxation, 2 runs (14 atoms): 42 s (90 k-points, 6 steps) and 70 s (216 k-points, 5 steps) on 4 vCPUs (Intel Xeon).", "Our DFT code, r²SCAN+rVV10 single point with band energies (14 atoms, 108 k-points, bands at 77 k-points): 57 s on 4 vCPUs (Intel Xeon 6975P-C).", "Our DFT code, r²SCAN+rVV10 single point with density of states (14 atoms, 63 k-points, 504-point k-mesh for the density of states): 85 s on 4 vCPUs (Intel Xeon Platinum 8124M).", "Our DFT code, r²SCAN+rVV10+SOC single point with density of states (14 atoms, 63 k-points, 504-point k-mesh for the density of states): 5 s on one H100 GPU.", "Together these used 26 vCPU-minutes and 5 s of an H100."]}}